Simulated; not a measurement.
{"formula": "Sb", "space_group": "Pm-3m", "property": "surface energy and work function", "of": {"face": "(2 1 0)", "termination": "Sb, with Sb at 1.37 Å beneath it as cut"}, "method": {"name": "r²SCAN+rVV10 on a slab", "program": "dft", "known_error": "In our r²SCAN tests, work functions were 0.2 eV too low on average and up to 0.7 (37 faces of 16 crystals), and five elements' mean surface energies within 21% of measurement; compounds' are untested."}, "notes": ["The surface stress is rough: in our test on one face of a metal, it went from 0.8 to 1.9 N/m with the mesh and the thickness.", "The cut breaks 14.2 Sb–Sb (3.07 Å) bonds per nm², for the two new faces together.", "The slab is bare and stoichiometric. A learned potential (PET-OMat) chose its cut and starting positions, from which r²SCAN+rVV10 relaxed it. A reconstruction may have been missed, and no other thickness was tried.", "The values leave out spin–orbit coupling.", "The remaining notes are on the crystal's structure and ground state.", "A measured crystal that otherwise matches it is reported with a distortion to a lower symmetry, which the calculated one lacks.", "A real form can lie above another if it is made at high pressure or temperature. DFT can also misrank two forms, as r²SCAN puts rutile above anatase, and hcp Co above bcc."], "caution": "Some of these results are doubtful; see the notes after them.", "structure": {"cell": {"a": 3.072}, "sites": [["Sb", "1a", 0, 0, 0]], "relaxed_in": "r²SCAN+rVV10", "starting_structure": "a calculated one from the Materials Project", "slab": {"atoms": 11, "thickness_A": 15.1, "surface_cell": {"a": 3.07, "b": 6.87, "gamma": 90.0}}}, "values": {"surface_energy_J_per_m2": 0.52, "work_function_eV": 4.35, "tensile_surface_stress_averaged_over_directions_N_per_m": 0.1, "outer_atoms_move_out_from_slab_middle_A": {"Sb": -0.11}}, "measured": ["The measured work function is 4.6 eV, from the energies of photoelectrons, on a crystalline evaporated film, for the crystal whose published structure has space group R-3m (Apker et al., Physical Review, 1949).", "A measured value depends on the face, and on how clean and flat the surface was.", "Measured on Sb (R-3m): work function 4.7 eV.", "Measured on Sb (R-3m): work function 4.5 eV.", "Measured on Sb (rhombohedral, R-3m): work function 4.6 eV."], "ground_state": {"method": "r²SCAN+rVV10", "program": "dft", "energy_above_hull_meV_per_atom": 46, "magnetic_order": "none"}, "notes_on_the_results": {"notes": ["The final run, on a finer mesh than the relaxation's, leaves forces of up to 0.10 eV/Å, so the moves are rough.", "Another cut of this face gives 0.49 J/m².", "The remaining notes are on the crystal's structure and ground state.", "Another structure of this formula, a measured one (COD 9009655) in space group R-3m, whose strongest bonds, judged by their lengths, form layers, lies 45 meV per atom below the crystal."]}, "run_times": {"this_property": ["The learned potential PET-OMat, first guess at the structure, which DFT may not use (1 atom): 7 s on 4 vCPUs (AMD EPYC).", "The learned potential PET-OMat, screening and relaxations of candidate slabs, 3 runs (at most 112 atoms): from 18 s (1 face) to 31 s (7 faces) on 16 vCPUs, summing to 79 s.", "r²SCAN+rVV10 relaxation in a fixed cell (5 atoms, 144 k-points, cell with vacuum, 4 steps): 7 s on 4 vCPUs (AMD EPYC).", "r²SCAN+rVV10 relaxation in a fixed cell, 4 runs (cell with vacuum): from 8 s (7 atoms, 108 k-points, 4 steps) to 43 s (22 atoms, 36 k-points, 5 steps) on 16 vCPUs, summing to 96 s.", "r²SCAN+rVV10 single point, 7 runs: from 8 s (5 atoms, 324 k-points, cell with vacuum) to 25 s (7 atoms, 234 k-points, cell with vacuum) on 4 vCPUs, summing to 2.0 min.", "r²SCAN+rVV10 single point, 3 runs (cell with vacuum): from 12 s (11 atoms, 144 k-points) to 40 s (22 atoms, 72 k-points) on 16 vCPUs, summing to 80 s.", "Together these used 77 vCPU-minutes.", "These runs were for 5 cuts of its faces together."]}}